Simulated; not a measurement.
{"formula": "YTaO4", "space_group": "I4_1/a", "property": "surface energy and band edges", "of": {"face": "(0 0 1)", "termination": "2 O, with YTa at 0.99 Å beneath it as cut"}, "method": {"name": "r²SCAN on a slab, with HSE06 for the band edges that are marked so", "program": "dft", "known_error": "In our tests on ten faces, ionisation energies were on average 0.4 eV off in HSE06 and 0.8 in r²SCAN, and up to 1.1 and 1.7 too low (MgO), and seven faces' affinities 0.3 and 0.4 eV off on average, and up to 0.9 and 1.2; the surface energy is untested."}, "notes": ["The band edges are the crystal's own, and leave out the face's states in the gap.", "The cut breaks 14.8 Y–O (2.37 Å) bonds per nm², for the two new faces together.", "The slab is bare and stoichiometric. A learned potential (PET-OMat) chose its cut and starting positions, from which r²SCAN relaxed it, with its middle held. A reconstruction may have been missed.", "The values leave out spin–orbit coupling.", "The remaining notes are on the crystal's structure and ground state.", "In a wide-gap oxide of Ti, V, Nb, Ta, Mo or W, the gap in r²SCAN is typically 0 to 15% below the measured edge of absorption, by our tests."], "caution": "The crystal's structure or ground state is in some doubt; see the notes after the results.", "values": {"surface_energy_J_per_m2": 1.05, "ionisation_energy_eV": 7.84, "electron_affinity_eV": 2.87, "ionisation_energy_hse06_eV": 8.6, "electron_affinity_hse06_eV": 2.51, "gap_at_face_eV": 4.68, "filled_surface_states_above_valence_top_eV": 0.29, "tensile_surface_stress_averaged_over_directions_N_per_m": 1.9, "outer_atoms_move_out_from_slab_middle_A": {"O": -0.08}}, "structure": {"origin_choice": 2, "cell": {"a": 5.198, "c": 10.96}, "sites": [["Y", "4a", 0, 0.25, 0.125], ["Ta", "4b", 0, 0.25, 0.625], ["O", "16f", 0.1793, 0.0015, 0.7156]], "relaxed_in": "r²SCAN", "starting_structure": "a guess, made by putting other elements into another crystal's structure, and relaxing or resizing it with learned potentials", "slab": {"atoms": 36, "thickness_A": 16.4, "surface_cell": {"a": 5.2, "b": 5.2, "gamma": 90.0}}}, "ground_state": {"method": "r²SCAN", "program": "dft", "energy_above_hull_meV_per_atom": 15, "magnetic_order": "none"}, "notes_on_the_results": {"notes": ["The remaining notes are on the crystal's structure and ground state.", "The crystal lies 15 meV per atom above another structure of this formula, a measured one (COD 1535553) in space group P2/c."]}, "run_times": {"this_property": ["The learned potential PET-OMat, first guess at the structure, which DFT may not use (12 atoms): 11 s on 4 vCPUs (AMD EPYC).", "The learned potential PET-OMat, screening and relaxations of candidate slabs, 3 runs (at most 128 atoms): from 88 s (1 face) to 12 min (13 faces) on 16 vCPUs (AMD EPYC), summing to 16 min.", "r²SCAN relaxation in a fixed cell, 6 runs (cell with vacuum): from 9 s (24 atoms, 16 k-points, 5 steps) to 38 s (60 atoms, 12 k-points, 7 steps) on 16 vCPUs (AMD EPYC), summing to 2.5 min.", "r²SCAN single point, 6 runs: from 11 s (12 atoms, 80 k-points) to 25 s (24 atoms, 16 k-points, cell with vacuum) on 4 vCPUs (AMD EPYC), summing to 98 s.", "r²SCAN single point, 6 runs (cell with vacuum): from 10 s (48 atoms, 4 k-points) to 28 s (72 atoms, 12 k-points) on 16 vCPUs (AMD EPYC), summing to 1.8 min.", "r²SCAN single point with band energies, 3 runs (cell with vacuum): from 22 s (36 atoms, 16 k-points, bands at 38 k-points) to 53 s (72 atoms, 12 k-points, bands at 20 k-points) on 16 vCPUs (AMD EPYC), summing to 2.0 min.", "r²SCAN single point with band energies, 2 runs (12 atoms, bands at 1 k-point): 6 s (32 k-points) and 6 s (4×4×4 k-mesh) on 4 vCPUs (AMD EPYC).", "HSE06 single point with band energies (12 atoms, 32 k-points, bands at 4 k-points): 9 s on 16 vCPUs (AMD EPYC).", "HSE06 single point, 3 runs (cell with vacuum): from 19 s (24 atoms, 9 k-points) to 61 s (48 atoms, 4 k-points) on 16 vCPUs (AMD EPYC), summing to 2.0 min.", "Together these used 6.8 vCPU-hours.", "These runs were for 3 cuts of its faces together."]}}